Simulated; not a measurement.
{"formula": "Ca2MgSi2O7", "space_group": "P-42_1m", "property": "Seebeck coefficient against doping and temperature", "of": {"carriers": "holes"}, "method": {"name": "Boltzmann equation at a constant relaxation time, on HSE06's bands with spin–orbit coupling, as our own script fitted them to its levels and r²SCAN's", "program": "The DFT code and BoltzTraP2 26.3.1"}, "notes": ["BoltzTraP2 interpolated the bands from 85 k-points that symmetry leaves distinct, and misses further points near the edges by about 1 meV.", "Each mass is that of one parabolic band with as many holes and the same conductivity or Seebeck coefficient.", "While one sign of carrier conducts, the coefficient depends on how the relaxation time changes with energy, and not on its length. The second set of values has scattering in proportion to the density of states, which in doped crystals missed measurements by more, nearly always falling short, and sometimes had the wrong sign.", "Doping only moves the Fermi level in the static crystal's bands, which is crude at 10²¹ per cm³. Phonon drag and polarons are left out, and whether the crystal can be so doped or so heated isn't calculated.", "The remaining notes are on the crystal's structure and ground state.", "The gap in r²SCAN is typically 20 to 30% too narrow, by our tests."], "caution": "Some of these results are doubtful; see the notes after them.", "structure": {"cell": {"a": 7.821, "c": 4.984}, "sites": [["Ca", "4e", 0.1682, 0.6682, 0.4956], ["Mg", "2a", 0, 0, 0], ["Si", "4e", 0.3591, 0.8591, 0.0689], ["O", "2c", 0, 0.5, 0.8141], ["O", "4e", 0.3582, 0.8582, 0.7477], ["O", "8f", 0.0819, 0.1847, 0.7813]], "relaxed_in": "r²SCAN", "starting_structure": "a calculated one from the Materials Project"}, "values": {"net_doping_per_cm3": [1e+18, 1e+19, 1e+20, 1e+21], "seebeck_coefficient_microvolt_per_K": {"300 K": [753, 555, 359, 180], "600 K": [829, 631, 433, 236], "900 K": [856, 657, 459, 260]}, "seebeck_coefficient_with_scattering_by_density_of_states_microvolt_per_K": {"300 K": [678, 481, 287, 130], "600 K": [795, 597, 400, 214], "900 K": [837, 639, 441, 245]}, "seebeck_coefficient_by_axis_microvolt_per_K": {"a": {"300 K": [686, 488, 291, 111], "600 K": [802, 604, 408, 225], "900 K": [873, 675, 477, 286]}, "c": {"300 K": [763, 565, 369, 187], "600 K": [832, 633, 435, 237], "900 K": [854, 656, 457, 257]}}, "conductivity_over_relaxation_time_1e18_per_ohm_m_s": {"300 K": [0.0069, 0.069, 0.69, 6.6], "600 K": [0.0062, 0.062, 0.62, 6.1], "900 K": [0.0055, 0.055, 0.55, 5.4]}, "conductivity_over_relaxation_time_by_axis_1e18_per_ohm_m_s": {"a": {"300 K": [0.0013, 0.013, 0.13, 0.88], "600 K": [0.00078, 0.0078, 0.077, 0.68], "900 K": [0.00068, 0.0068, 0.068, 0.65]}, "c": {"300 K": [0.018, 0.18, 1.8, 18], "600 K": [0.017, 0.17, 1.7, 17], "900 K": [0.015, 0.15, 1.5, 15]}}, "fermi_level_below_the_valence_band_top_eV": {"300 K": [-0.16, -0.1, -0.04, 0.04], "600 K": [-0.38, -0.26, -0.14, -0.01], "900 K": [-0.61, -0.43, -0.25, -0.07]}, "conductivity_mass_in_electron_masses": {"300 K": [4.1, 4.1, 4.1, 4.3], "600 K": [4.5, 4.5, 4.5, 4.6], "900 K": [5.1, 5.1, 5.1, 5.2]}, "seebeck_mass_in_electron_masses": {"300 K": [7.5, 7.5, 7.6, 8.1], "600 K": [6.7, 6.7, 6.7, 6.5], "900 K": [5.5, 5.5, 5.5, 5.3]}, "highest_power_factor_over_relaxation_time_1e10_W_per_m_K2_s": {"300 K": 21, "600 K": 34, "900 K": 36}, "doping_at_that_power_factor_per_cm3": {"300 K": 1e+21, "600 K": 1e+21, "900 K": 1e+21}, "seebeck_coefficient_at_that_power_factor_microvolt_per_K": {"300 K": 180, "600 K": 236, "900 K": 260}, "gap_of_these_bands_eV": 6.28}, "ground_state": {"method": "r²SCAN", "program": "dft", "energy_above_hull_meV_per_atom": 21, "magnetic_order": "none"}, "notes_on_the_results": {"notes": ["The bands are r²SCAN's, corrected by a fit to HSE06's own levels at 37 k-points. Near the edges the fit misses a point that is left out of it by about 2 meV, on average.", "The bands have a gap of 6.28 eV, against a gap of 5.23 eV in r²SCAN with spin–orbit coupling.", "Within 0.3 eV of their top, the valence bands have maxima at Z (one valley), at Z (one valley, shared by 2 bands, 0.06 eV lower) and at R (one valley, 0.11 eV lower). Valleys with a barrier of under 15 meV between them count as one.", "The values without an axis are for grains of all orientations side by side. It can conduct under 5% as well in the plane of a and b as it does at best, so the coefficient there is of little use.", "The highest power factor is sought among the dopings of 10¹⁷ to 10²¹ per cm³ that give the coefficient the carriers' own sign, and leave the Fermi level within 0.5 eV of the gap. At 300, 600 and 900 K it is still rising at one of those limits."], "on_the_method": {"known_error": "In our only tests with gaps over 1 eV in r²SCAN, on three oxides and TiCoSb, whose gaps reach 2.2 eV, it fell short of all 14 measured coefficients, typically by a third."}}, "run_times": {"this_property": ["r²SCAN+SOC single point with band energies, 5 runs (24 atoms, 45 k-points): from 19 s (bands at 1 k-point) to 93 s (bands at 83 k-points) on 16 vCPUs (AMD EPYC), summing to 3.9 min.", "Gaussian-process model of a hybrid's correction to the bands, 3 runs: 1 s each on 4 vCPUs, summing to 3 s.", "HSE06+SOC single point with band energies, 3 runs (24 atoms, 16 k-points, light settings): from 3.0 min (bands at 9 k-points) to 4.3 min (bands at 12 k-points) on 32 vCPUs (AMD EPYC), summing to 11 min.", "BoltzTraP2, band interpolation and Boltzmann transport (24 atoms, 36 bands, 85 irreducible k-points): 4 s on 4 vCPUs (AMD EPYC).", "BoltzTraP2, band interpolation and search for valleys (24 atoms, 36 bands, 85 irreducible k-points): 1 s on 4 vCPUs (AMD EPYC).", "Together these used 6.9 vCPU-hours."]}}